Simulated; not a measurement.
{"formula": "C6H10O3", "space_group": "P3_2", "property": "spin–orbit splittings at the band edges", "method": {"name": "r²SCAN with spin–orbit coupling", "program": "dft", "known_error": "In our tests on 11 semiconductors with no atom heavier than tellurium, r²SCAN's split-off energies were typically 5% under the measured ones (in Carrier and Wei, arXiv:cond-mat/0403409), while its gaps are usually too narrow, and its spin splittings have had only one test against measurement (Sakano et al., arXiv:1205.3005)."}, "notes": ["The bands, and so the gap, were made self-consistent with spin–orbit coupling, with no atom moved.", "The remaining notes are on the crystal's structure and ground state.", "In a crystal of molecules, the gap in r²SCAN+rVV10 was typically 35 to 45% narrower than by G₀W₀ in our tests."], "structure": {"cell": {"a": 9.548, "c": 5.949}, "sites": [["C", "3a", 0.0057, 0.3481, 0], ["C", "3a", 0.0765, 0.4923, 0.8393], ["C", "3a", 0.1157, 0.3816, 0.2017], ["C", "3a", 0.2295, 0.0395, 0.2041], ["C", "3a", 0.3524, 0.1962, 0.0937], ["C", "3a", 0.4686, 0.1648, 0.4078], ["H", "3a", 0.0363, 0.8421, 0.1196], ["H", "3a", 0.0699, 0.2785, 0.3162], ["H", "3a", 0.0899, 0.5994, 0.9256], ["H", "3a", 0.126, 0.4844, 0.2969], ["H", "3a", 0.1951, 0.518, 0.7797], ["H", "3a", 0.1645, 0.0715, 0.3297], ["H", "3a", 0.1761, 0.7628, 0.4805], ["H", "3a", 0.4253, 0.2057, 0.5496], ["H", "3a", 0.4705, 0.0003, 0.0256], ["H", "3a", 0.5866, 0.1801, 0.4454], ["O", "3a", 0.0655, 0.1902, 0.7083], ["O", "3a", 0.3395, 0.2541, 0.9184], ["O", "3a", 0.4873, 0.2683, 0.215]], "relaxed_in": "r²SCAN+rVV10", "starting_structure": "a measured one from the Crystallography Open Database"}, "values": {"r²SCAN_gap_without_the_coupling_eV": 5.01, "r²SCAN_gap_with_the_coupling_eV": 5.01, "valence_top_at": "Γ", "conduction_bottom_at": "Γ", "valence_spin_splitting_meV": 0, "valence_spin_splitting_coefficient_α_eV_Å": "under 0.05", "conduction_spin_splitting_meV": 0, "conduction_spin_splitting_coefficient_α_eV_Å": "under 0.05"}, "ground_state": {"method": "r²SCAN+rVV10", "program": "dft", "energy_above_hull_meV_per_atom": 152, "magnetic_order": "none"}, "notes_on_the_results": {"notes": ["Without the coupling, the conduction edge at Γ has three levels within 177 meV. With it, the second pair of levels there lies 177 meV higher than the first, and the third 177 meV higher. The closest fit to one threefold level has a split-off energy of under 1 meV. That doesn't count as a value, since unrelated levels can fit so small an energy by chance.", "Without the coupling, the valence edge isn't a threefold level that lies clear of the other bands, so it gets no split-off energy.", "Spins at the valence edge: the band's two branches lie within 1 meV of each other. Near Γ they have no splitting that is linear in k, or one with a coefficient under 0.05 eV Å.", "Spins at the conduction edge: the band's two branches lie within 1 meV of each other. Near Γ they have no splitting that is linear in k, or one with a coefficient under 0.05 eV Å.", "The remaining notes are on the crystal's structure and ground state.", "Its volume ends 6% smaller than in the measured structure from which it began. The calculation leaves out thermal and zero-point expansion.", "Another structure of this formula, a measured one (COD 1564307) in space group P2_1/c, made of separate C₆H₁₀O₃ molecules whose atoms are bonded differently, lies 21 meV per atom below the crystal."]}, "run_times": {"this_property": ["r²SCAN single point (57 atoms, 24 k-points): 24 s on 4 vCPUs (Intel Xeon).", "r²SCAN single point (57 atoms, 112 k-points): 23 s on 16 vCPUs (Intel Xeon).", "r²SCAN single point with band energies, 2 runs (57 atoms, 24 k-points): 13 s (bands at 3 k-points) and 14 s (bands at 30 k-points) on 16 vCPUs (Intel Xeon).", "r²SCAN+SOC single point with band energies (57 atoms, 24 k-points, with a search for the band edges over many further k-points): 35 s on 16 vCPUs (AMD EPYC).", "Together these used 24 vCPU-minutes."]}}